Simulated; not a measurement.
{"material": "amorphous Sb₄₃Si₂₀Te₃₇", "family": "selector and phase-change alloys", "design": {"base": "Sb", "second": "Si", "second_percent": 20, "third": "Te", "third_percent": 37, "fourth": null, "fourth_percent": 0}, "nominal_atomic_percent": {"Sb": 43.0, "Si": 20.0, "Te": 37.0}, "method": "A learned potential (a NEP) cooled 6 melts of about 100 atoms (starting temperature 1200 K) at 0.7 K/ps, under 0.3 GPa, and another, PET-MAD, annealed them. r²SCAN+rVV10 then relaxed each glass's atoms and volume at 0 K. The melts were cooled under a load, which was chosen to bring six trial glasses near their measured densities. So fast a quench leaves more disorder than a real glass has, and the composition may really crystallise or unmix. VASP then calculated the cells in r²SCAN+rVV10 at one k-point, without spin. A cell counts as relaxed if no force is over 0.15 eV/Å. A learned potential proposes how the ions follow a strain or a field, and directions in which it slides are pinned. That can leave one cell's modulus a fifth too high. The moduli are Voigt's averages, an upper bound. Neighbours are counted within 0.4 Å of the sum of their covalent radii but not across four-membered rings, and their means are over the atoms. The mean bond length averages each kind of bond's median. The formation energy is from the elements' crystals and molecules, whose runs had their own cutoff and k-meshes, with no correction. The electrons' responses are plain r²SCAN's. The spectrum is of independent electrons on a finer mesh, with the empty bands raised by HSE06's shift. Tauc's line is fitted where α is 100,000 to 400,000 per cm. The index is at 1550 nm, from that spectrum alone. The index leaves out the defects' absorption, below the Tauc gap or under 0.25 eV in r²SCAN. A nearly gapless cell's index can be a fifth from the others'.", "check_against_measurements": {"summary": "Against measurements on chalcogenide films and glasses, this method's mean error, and its root-mean-square error in a change, were: density 3% low and 4% (32 cases, and 1 with no value); Young's modulus 14% low and 20% (32 cases); index 7% high and 11% (18 cases); dielectric constant κ 4% high and 24% (8 cases, and 2 with no value); Tauc gap 22% low and 29% (27 cases). Over amorphous materials of all sorts, they were 1% high and 2% for 50 bond lengths, and 1% high and 13% for 53 coordination numbers. Between like materials the Tauc gap did no better than predicting no change. There were too few cases to judge dielectric constant κ. No formation energy or thermal conductivity was compared.", "properties": {"density": {"bar": "met", "least_change_taken_as_resolved": "10%"}, "Young's modulus": {"bar": "missed, with an error in a change of 20%, against a bar of 13% and 44% for predicting no change", "least_change_taken_as_resolved": "22%"}, "refractive index": {"bar": "missed, with an error in a change of 11%, against a bar of 3.5% and 22% for predicting no change", "least_change_taken_as_resolved": "13%"}, "mean bond length": {"bar": "missed, with an error in a change of 2.7% among films, against a bar of 2% and 22% for predicting no change", "least_change_taken_as_resolved": "4%"}, "mean coordination number": {"bar": "missed, with an error in a change of 13% (15% among films), against a bar of 10% and 69% for predicting no change", "least_change_taken_as_resolved": "17%"}}, "failed": {"Tauc gap, between like materials": "an error in a change of 29%, against a bar of 9% and 24% for predicting no change"}}, "remarks": ["Tauc's line is fitted to the cells' mean r²SCAN spectrum of independent electrons, raised by that much, where α is 100,000 to 400,000 cm⁻¹."], "density_g_per_cm3": {"mean": 5.269, "standard_error": 0.028, "cells": 6}, "youngs_modulus_gpa": {"mean": 25.157, "standard_error": 1.083, "cells": 6}, "refractive_index": {"mean": 4.529, "standard_error": 0.091, "cells": 4}, "tauc_gap_ev": {"mean": 0.646, "standard_error": 0.081, "cells": 4}, "mean_coordination": {"mean": 2.89, "standard_error": 0.02, "cells": 6}, "mean_bond_length_angstrom": {"mean": 2.726, "standard_error": 0.004, "cells": 6}, "formation_energy_ev_per_atom": {"mean": 0.073, "standard_error": 0.002, "cells": 6}, "reuss_lower_bound_on_youngs_modulus_gpa": 23.234, "neighbours": {"Sb": {"Sb": {"number": 1.636, "median_distance_angstrom": 2.925}, "Si": {"number": 0.422, "median_distance_angstrom": 2.621}, "Te": {"number": 1.039, "median_distance_angstrom": 2.873}}, "Si": {"Sb": {"number": 0.908, "median_distance_angstrom": 2.621}, "Si": {"number": 1.55, "median_distance_angstrom": 2.351}, "Te": {"number": 1.542, "median_distance_angstrom": 2.537}}, "Te": {"Sb": {"number": 1.207, "median_distance_angstrom": 2.873}, "Si": {"number": 0.833, "median_distance_angstrom": 2.537}}}, "spectrum": {"note": "Near and below the gap it includes the defect states that so fast a quench leaves.", "photon_energy_ev": [0.1, 0.6, 1.1, 1.6, 2.1, 2.6, 3.1, 3.6], "epsilon_2": [0.0, 3.266, 7.043, 12.243, 16.212, 17.527, 16.634, 15.498]}, "notes_on_the_results": {"remarks": ["Cell 1 gave no response to a field. The electrons didn't reach self-consistency.", "Cell 2 gave no response to a field. Its Born charges missed their sum rule by over 0.1 e an atom, as a stalled run's can, and it is left out.", "Cell 3 gave no response to a field. Its Born charges missed their sum rule by over 0.1 e an atom, as a stalled run's can, and it is left out.", "HSE06's highest filled and lowest empty levels at Γ, which may be a defect's, lie 0.62, 0.69, 0.93, 0.90 eV apart in the cells. It puts the six levels on each side of the gap 0.28 eV further apart, on average, than r²SCAN does.", "The cells' own indices are 4.764, 4.562, 4.281, 4.560, and those cells' mean density is 5.236 g/cm³.", "These cells' mean spectrum absorbs at the index's wavelength (α is about 30,000 cm⁻¹), so that figure is the real part."]}, "run_times": ["melt and quench on a learned NEP in LAMMPS, and an anneal on PET-MAD-S 1.6, 6 runs (98 to 102 atoms): 706 to 935 s each on 4 vCPUs (AMD EPYC, Intel Xeon).", "r²SCAN+rVV10 relaxation in VASP, 6 runs (98 to 102 atoms): 685 to 1,227 s each on 16 vCPUs (AMD EPYC, Intel Xeon).", "r²SCAN response to a field in VASP, with no result: 10,847 s on 16 vCPUs (AMD EPYC).", "r²SCAN+rVV10 elastic constants in VASP, 6 runs (98 to 102 atoms): 789 to 2,155 s each on 16 vCPUs (AMD EPYC, Intel Xeon).", "HSE06 levels in VASP, 4 runs (98 to 102 atoms): 169 to 206 s each on 16 vCPUs (AMD EPYC).", "r²SCAN optical spectrum in VASP, 4 runs (98 to 102 atoms): 532 to 1,103 s each on 16 vCPUs (AMD EPYC).", "r²SCAN response to a field in VASP, 3 runs (98 to 102 atoms): 3,504 to 6,150 s each on 16 vCPUs (AMD EPYC, Intel Xeon).", "r²SCAN+rVV10 force constants in VASP (102 atoms): 505 s on 16 vCPUs (AMD EPYC)."]}